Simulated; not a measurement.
{"series": "Core levels after adsorption of Mo(NMe2)4 on hydroxylated amorphous oxides", "what_changes": "the oxide", "about": "These values are gathered from the members' own records, and the series may have further members that aren't given here. A pair of members is compared in the methods that have both. The methods disagree on it if two put it in opposite orders, each by more than any stated margin, and it's otherwise too close to tell if one is within that margin. Signs are counted likewise. A percentage is null where the mean size is within the margin. Agreement between methods doesn't show that they're right.", "quantities": [{"quantity": "Mo 3d5/2 binding energy from the clean face's vacuum level, in eV", "methods_and_checks": ["Plane-wave PAW DFT in VASP 6.6.1, as the difference of total energies with and without a core hole, corrected on a surface for the hole's periodic images. Each functional takes the same structure, which r²SCAN+rVV10 in our DFT code relaxed, mostly from a learned potential's proposal. Each element's binding energies are tied to one measured line, so the functionals' agreement on their size shows little, and it's their changes between members that test them. The runs have a frozen core, and on our test molecules r²SCAN's 2p shifts of Al, Si, P and S were on average 6 to 7% larger than all-electron PySCF's, by up to 0.6 eV, and some metals' were off by as large a share or more. A small shift whose initial- and final-state parts nearly cancel can be off by a larger one. A member with unlike atoms of an element gives the sort that its note names. Unless the quantity names an element, that atom can be of another element from one member to the next, as the one that binds comes first. Outside metals each face has its own zero, its vacuum level, so a change of binding energy between faces includes that of their potentials, and spectra wouldn't show it as it stands. Members can differ in their site and coverage, and their own records have the known errors."], "members": [{"member": "amorphous Al₂O₃ with 7.2 OH per nm²", "note": "3d5/2 of Mo in Mo(NMe2)4, bonded to 4 N; its sort is unchecked against measurements", "r²SCAN": 234.38, "HSE06": 234.93, "PBEsol": 234.07}, {"member": "amorphous SiO₂ with 4.1 OH per nm²", "note": "3d5/2 of Mo in Mo(NMe2)4 (which has no bond to the surface), bonded to 4 N; its sort is unchecked against measurements", "r²SCAN": 234.18, "HSE06": 234.71, "PBEsol": 233.91}, {"member": "amorphous HfO₂ with 6.7 OH per nm²", "note": "3d5/2 of Mo in Mo(NMe2)4, bonded to 4 N, and to 2 O of the surface; its own record has a doubt; its sort is unchecked against measurements", "r²SCAN": 233.48, "HSE06": 234.04, "PBEsol": 233.2}], "agreement": {"margin": 0.1, "all methods": {"on_each_member's_sign": {"agree": 3, "disagree": 0}, "on_each_pair's_order": {"agree": 3, "disagree": 0}}, "HSE06 against r²SCAN": {"on_each_member's_sign": {"agree": 3, "disagree": 0}, "on_each_pair's_order": {"agree": 3, "disagree": 0}, "mean_difference": 0.547, "mean_absolute_difference_as_percent_of_the_mean_size": 0.2, "mean_absolute_difference_in_changes_between_members_as_percent_of_their_mean_size": 3.3}, "PBEsol against r²SCAN": {"on_each_member's_sign": {"agree": 3, "disagree": 0}, "on_each_pair's_order": {"agree": 3, "disagree": 0}, "mean_difference": -0.287, "mean_absolute_difference_as_percent_of_the_mean_size": 0.1, "mean_absolute_difference_in_changes_between_members_as_percent_of_their_mean_size": 4.4}}}, {"quantity": "shift from free Mo(NMe2)4's Mo bonded to 4 N, in eV", "methods_and_checks": ["Plane-wave PAW DFT in VASP 6.6.1, as the difference of total energies with and without a core hole, corrected on a surface for the hole's periodic images. Each functional takes the same structure, which r²SCAN+rVV10 in our DFT code relaxed, mostly from a learned potential's proposal. Each element's binding energies are tied to one measured line, so the functionals' agreement on their size shows little, and it's their changes between members that test them. The runs have a frozen core, and on our test molecules r²SCAN's 2p shifts of Al, Si, P and S were on average 6 to 7% larger than all-electron PySCF's, by up to 0.6 eV, and some metals' were off by as large a share or more. A small shift whose initial- and final-state parts nearly cancel can be off by a larger one. A member with unlike atoms of an element gives the sort that its note names. Unless the quantity names an element, that atom can be of another element from one member to the next, as the one that binds comes first. Outside metals each face has its own zero, its vacuum level, so a change of binding energy between faces includes that of their potentials, and spectra wouldn't show it as it stands. Members can differ in their site and coverage, and their own records have the known errors."], "members": [{"member": "amorphous Al₂O₃ with 7.2 OH per nm²", "note": "3d5/2 of Mo in Mo(NMe2)4, bonded to 4 N; counted from free Mo(NMe2)4's Mo bonded to 4 N; its sort is unchecked against measurements", "r²SCAN": 0.88, "HSE06": 0.91, "PBEsol": 0.8}, {"member": "amorphous SiO₂ with 4.1 OH per nm²", "note": "3d5/2 of Mo in Mo(NMe2)4 (which has no bond to the surface), bonded to 4 N; counted from free Mo(NMe2)4's Mo bonded to 4 N; its sort is unchecked against measurements", "r²SCAN": 0.68, "HSE06": 0.69, "PBEsol": 0.64}, {"member": "amorphous HfO₂ with 6.7 OH per nm²", "note": "3d5/2 of Mo in Mo(NMe2)4, bonded to 4 N, and to 2 O of the surface; counted from free Mo(NMe2)4's Mo bonded to 4 N; its own record has a doubt; its sort is unchecked against measurements", "r²SCAN": -0.01, "HSE06": 0.02, "PBEsol": -0.08}], "agreement": {"margin": 0.1, "all methods": {"on_each_member's_sign": {"agree": 2, "disagree": 0, "too_close_to_tell": 1}, "on_each_pair's_order": {"agree": 3, "disagree": 0}}, "HSE06 against r²SCAN": {"on_each_member's_sign": {"agree": 2, "disagree": 0, "too_close_to_tell": 1}, "on_each_pair's_order": {"agree": 3, "disagree": 0}, "mean_difference": 0.0233, "mean_absolute_difference_as_percent_of_the_mean_size": 4.5, "mean_absolute_difference_in_changes_between_members_as_percent_of_their_mean_size": 2.2}, "PBEsol against r²SCAN": {"on_each_member's_sign": {"agree": 2, "disagree": 0, "too_close_to_tell": 1}, "on_each_pair's_order": {"agree": 3, "disagree": 0}, "mean_difference": -0.0633, "mean_absolute_difference_as_percent_of_the_mean_size": 12.1, "mean_absolute_difference_in_changes_between_members_as_percent_of_their_mean_size": 4.5}}}, {"quantity": "N 1s binding energy from the clean face's vacuum level, in eV", "methods_and_checks": ["Plane-wave PAW DFT in VASP 6.6.1, as the difference of total energies with and without a core hole, corrected on a surface for the hole's periodic images. Each functional takes the same structure, which r²SCAN+rVV10 in our DFT code relaxed, mostly from a learned potential's proposal. Each element's binding energies are tied to one measured line, so the functionals' agreement on their size shows little, and it's their changes between members that test them. The runs have a frozen core, and on our test molecules r²SCAN's 2p shifts of Al, Si, P and S were on average 6 to 7% larger than all-electron PySCF's, by up to 0.6 eV, and some metals' were off by as large a share or more. A small shift whose initial- and final-state parts nearly cancel can be off by a larger one. A member with unlike atoms of an element gives the sort that its note names. Unless the quantity names an element, that atom can be of another element from one member to the next, as the one that binds comes first. Outside metals each face has its own zero, its vacuum level, so a change of binding energy between faces includes that of their potentials, and spectra wouldn't show it as it stands. Members can differ in their site and coverage, and their own records have the known errors."], "members": [{"member": "amorphous Al₂O₃ with 7.2 OH per nm²", "note": "1s of N in Mo(NMe2)4, bonded to 2 C and Mo, and to Al of the surface; its sort is unchecked against measurements", "r²SCAN": 403.68, "HSE06": 403.81, "PBEsol": 403.79}, {"member": "amorphous SiO₂ with 4.1 OH per nm²", "note": "1s of N in Mo(NMe2)4 (which has no bond to the surface), bonded to 2 C and Mo; its sort is unchecked against measurements", "r²SCAN": 403.65, "HSE06": 403.69, "PBEsol": 403.81}, {"member": "amorphous HfO₂ with 6.7 OH per nm²", "note": "1s of N in Mo(NMe2)4, bonded to 2 C and Mo, and to Hf of the surface; its own record has a doubt; its sort is unchecked against measurements", "r²SCAN": 402.2, "HSE06": 402.31, "PBEsol": 402.36}], "agreement": {"margin": 0.1, "all methods": {"on_each_member's_sign": {"agree": 3, "disagree": 0}, "on_each_pair's_order": {"agree": 2, "disagree": 0, "too_close_to_tell": 1}}, "HSE06 against r²SCAN": {"on_each_member's_sign": {"agree": 3, "disagree": 0}, "on_each_pair's_order": {"agree": 2, "disagree": 0, "too_close_to_tell": 1}, "mean_difference": 0.0933, "mean_absolute_difference_as_percent_of_the_mean_size": 0.0, "mean_absolute_difference_in_changes_between_members_as_percent_of_their_mean_size": 6.1}, "PBEsol against r²SCAN": {"on_each_member's_sign": {"agree": 3, "disagree": 0}, "on_each_pair's_order": {"agree": 2, "disagree": 0, "too_close_to_tell": 1}, "mean_difference": 0.143, "mean_absolute_difference_as_percent_of_the_mean_size": 0.0, "mean_absolute_difference_in_changes_between_members_as_percent_of_their_mean_size": 3.4}}}, {"quantity": "shift from free Mo(NMe2)4's N bonded to 2 C and Mo, in eV", "methods_and_checks": ["Plane-wave PAW DFT in VASP 6.6.1, as the difference of total energies with and without a core hole, corrected on a surface for the hole's periodic images. Each functional takes the same structure, which r²SCAN+rVV10 in our DFT code relaxed, mostly from a learned potential's proposal. Each element's binding energies are tied to one measured line, so the functionals' agreement on their size shows little, and it's their changes between members that test them. The runs have a frozen core, and on our test molecules r²SCAN's 2p shifts of Al, Si, P and S were on average 6 to 7% larger than all-electron PySCF's, by up to 0.6 eV, and some metals' were off by as large a share or more. A small shift whose initial- and final-state parts nearly cancel can be off by a larger one. A member with unlike atoms of an element gives the sort that its note names. Unless the quantity names an element, that atom can be of another element from one member to the next, as the one that binds comes first. Outside metals each face has its own zero, its vacuum level, so a change of binding energy between faces includes that of their potentials, and spectra wouldn't show it as it stands. Members can differ in their site and coverage, and their own records have the known errors."], "members": [{"member": "amorphous Al₂O₃ with 7.2 OH per nm²", "note": "1s of N in Mo(NMe2)4, bonded to 2 C and Mo, and to Al of the surface; counted from free Mo(NMe2)4's N bonded to 2 C and Mo; its sort is unchecked against measurements", "r²SCAN": 0.61, "HSE06": 0.66, "PBEsol": 0.54}, {"member": "amorphous SiO₂ with 4.1 OH per nm²", "note": "1s of N in Mo(NMe2)4 (which has no bond to the surface), bonded to 2 C and Mo; counted from free Mo(NMe2)4's N bonded to 2 C and Mo; its sort is unchecked against measurements", "r²SCAN": 0.58, "HSE06": 0.55, "PBEsol": 0.55}, {"member": "amorphous HfO₂ with 6.7 OH per nm²", "note": "1s of N in Mo(NMe2)4, bonded to 2 C and Mo, and to Hf of the surface; counted from free Mo(NMe2)4's N bonded to 2 C and Mo; its own record has a doubt; its sort is unchecked against measurements", "r²SCAN": -0.86, "HSE06": -0.84, "PBEsol": -0.9}], "agreement": {"margin": 0.1, "all methods": {"on_each_member's_sign": {"agree": 3, "disagree": 0}, "on_each_pair's_order": {"agree": 2, "disagree": 0, "too_close_to_tell": 1}}, "HSE06 against r²SCAN": {"on_each_member's_sign": {"agree": 3, "disagree": 0}, "on_each_pair's_order": {"agree": 2, "disagree": 0, "too_close_to_tell": 1}, "mean_difference": 0.0133, "mean_absolute_difference_as_percent_of_the_mean_size": 4.9, "mean_absolute_difference_in_changes_between_members_as_percent_of_their_mean_size": 5.4}, "PBEsol against r²SCAN": {"on_each_member's_sign": {"agree": 3, "disagree": 0}, "on_each_pair's_order": {"agree": 2, "disagree": 0, "too_close_to_tell": 1}, "mean_difference": -0.0467, "mean_absolute_difference_as_percent_of_the_mean_size": 6.8, "mean_absolute_difference_in_changes_between_members_as_percent_of_their_mean_size": 2.7}}}, {"quantity": "C 1s binding energy from the clean face's vacuum level, in eV", "methods_and_checks": ["Plane-wave PAW DFT in VASP 6.6.1, as the difference of total energies with and without a core hole, corrected on a surface for the hole's periodic images. Each functional takes the same structure, which r²SCAN+rVV10 in our DFT code relaxed, mostly from a learned potential's proposal. Each element's binding energies are tied to one measured line, so the functionals' agreement on their size shows little, and it's their changes between members that test them. The runs have a frozen core, and on our test molecules r²SCAN's 2p shifts of Al, Si, P and S were on average 6 to 7% larger than all-electron PySCF's, by up to 0.6 eV, and some metals' were off by as large a share or more. A small shift whose initial- and final-state parts nearly cancel can be off by a larger one. A member with unlike atoms of an element gives the sort that its note names. Unless the quantity names an element, that atom can be of another element from one member to the next, as the one that binds comes first. Outside metals each face has its own zero, its vacuum level, so a change of binding energy between faces includes that of their potentials, and spectra wouldn't show it as it stands. Members can differ in their site and coverage, and their own records have the known errors."], "members": [{"member": "amorphous Al₂O₃ with 7.2 OH per nm²", "note": "1s of C in Mo(NMe2)4, bonded to 3 H and N; the mean of 1 at 290.09 and 7 at 290.71 in r²SCAN; its sort is unchecked against measurements", "r²SCAN": 290.63, "HSE06": 290.7, "PBEsol": 290.52}, {"member": "amorphous SiO₂ with 4.1 OH per nm²", "note": "1s of C in Mo(NMe2)4 (which has no bond to the surface), bonded to 3 H and N; its sort is unchecked against measurements", "r²SCAN": 290.87, "HSE06": 290.93, "PBEsol": 290.78}, {"member": "amorphous HfO₂ with 6.7 OH per nm²", "note": "1s of C in Mo(NMe2)4, bonded to 3 H and N; its own record has a doubt; its sort is unchecked against measurements", "r²SCAN": 289.96, "HSE06": 289.99, "PBEsol": 289.91}], "agreement": {"margin": 0.1, "all methods": {"on_each_member's_sign": {"agree": 3, "disagree": 0}, "on_each_pair's_order": {"agree": 3, "disagree": 0}}, "HSE06 against r²SCAN": {"on_each_member's_sign": {"agree": 3, "disagree": 0}, "on_each_pair's_order": {"agree": 3, "disagree": 0}, "mean_difference": 0.0533, "mean_absolute_difference_as_percent_of_the_mean_size": 0.0, "mean_absolute_difference_in_changes_between_members_as_percent_of_their_mean_size": 4.4}, "PBEsol against r²SCAN": {"on_each_member's_sign": {"agree": 3, "disagree": 0}, "on_each_pair's_order": {"agree": 3, "disagree": 0}, "mean_difference": -0.0833, "mean_absolute_difference_as_percent_of_the_mean_size": 0.0, "mean_absolute_difference_in_changes_between_members_as_percent_of_their_mean_size": 6.6}}}, {"quantity": "shift from free Mo(NMe2)4's C bonded to 3 H and N, in eV", "methods_and_checks": ["Plane-wave PAW DFT in VASP 6.6.1, as the difference of total energies with and without a core hole, corrected on a surface for the hole's periodic images. Each functional takes the same structure, which r²SCAN+rVV10 in our DFT code relaxed, mostly from a learned potential's proposal. Each element's binding energies are tied to one measured line, so the functionals' agreement on their size shows little, and it's their changes between members that test them. The runs have a frozen core, and on our test molecules r²SCAN's 2p shifts of Al, Si, P and S were on average 6 to 7% larger than all-electron PySCF's, by up to 0.6 eV, and some metals' were off by as large a share or more. A small shift whose initial- and final-state parts nearly cancel can be off by a larger one. A member with unlike atoms of an element gives the sort that its note names. Unless the quantity names an element, that atom can be of another element from one member to the next, as the one that binds comes first. Outside metals each face has its own zero, its vacuum level, so a change of binding energy between faces includes that of their potentials, and spectra wouldn't show it as it stands. Members can differ in their site and coverage, and their own records have the known errors."], "members": [{"member": "amorphous Al₂O₃ with 7.2 OH per nm²", "note": "1s of C in Mo(NMe2)4, bonded to 3 H and N; the mean of 1 at -0.48 and 7 at 0.13 in r²SCAN; counted from free Mo(NMe2)4's C bonded to 3 H and N; its sort is unchecked against measurements", "r²SCAN": 0.06, "HSE06": 0.06, "PBEsol": -0.03}, {"member": "amorphous SiO₂ with 4.1 OH per nm²", "note": "1s of C in Mo(NMe2)4 (which has no bond to the surface), bonded to 3 H and N; counted from free Mo(NMe2)4's C bonded to 3 H and N; its sort is unchecked against measurements", "r²SCAN": 0.3, "HSE06": 0.3, "PBEsol": 0.23}, {"member": "amorphous HfO₂ with 6.7 OH per nm²", "note": "1s of C in Mo(NMe2)4, bonded to 3 H and N; counted from free Mo(NMe2)4's C bonded to 3 H and N; its own record has a doubt; its sort is unchecked against measurements", "r²SCAN": -0.62, "HSE06": -0.64, "PBEsol": -0.63}], "agreement": {"margin": 0.1, "all methods": {"on_each_member's_sign": {"agree": 2, "disagree": 0, "too_close_to_tell": 1}, "on_each_pair's_order": {"agree": 3, "disagree": 0}}, "HSE06 against r²SCAN": {"on_each_member's_sign": {"agree": 2, "disagree": 0, "too_close_to_tell": 1}, "on_each_pair's_order": {"agree": 3, "disagree": 0}, "mean_difference": -0.00667, "mean_absolute_difference_as_percent_of_the_mean_size": 2.0, "mean_absolute_difference_in_changes_between_members_as_percent_of_their_mean_size": 2.2}, "PBEsol against r²SCAN": {"on_each_member's_sign": {"agree": 2, "disagree": 0, "too_close_to_tell": 1}, "on_each_pair's_order": {"agree": 3, "disagree": 0}, "mean_difference": -0.0567, "mean_absolute_difference_as_percent_of_the_mean_size": 17.3, "mean_absolute_difference_in_changes_between_members_as_percent_of_their_mean_size": 8.7}}}, {"quantity": "shift from the substrate's own line, of a surface atom that the species has changed, in eV", "methods_and_checks": ["Plane-wave PAW DFT in VASP 6.6.1, as the difference of total energies with and without a core hole, corrected on a surface for the hole's periodic images. Each functional takes the same structure, which r²SCAN+rVV10 in our DFT code relaxed, mostly from a learned potential's proposal. Each element's binding energies are tied to one measured line, so the functionals' agreement on their size shows little, and it's their changes between members that test them. The runs have a frozen core, and on our test molecules r²SCAN's 2p shifts of Al, Si, P and S were on average 6 to 7% larger than all-electron PySCF's, by up to 0.6 eV, and some metals' were off by as large a share or more. A small shift whose initial- and final-state parts nearly cancel can be off by a larger one. A member with unlike atoms of an element gives the sort that its note names. Unless the quantity names an element, that atom can be of another element from one member to the next, as the one that binds comes first. Outside metals each face has its own zero, its vacuum level, so a change of binding energy between faces includes that of their potentials, and spectra wouldn't show it as it stands. Members can differ in their site and coverage, and their own records have the known errors."], "members": [{"member": "amorphous Al₂O₃ with 7.2 OH per nm²", "note": "2p3/2 of surface Al bonded to 5 O, and to N of the species; its sort is unchecked against measurements", "r²SCAN": 0.25, "HSE06": 0.28}, {"member": "amorphous HfO₂ with 6.7 OH per nm²", "note": "4f7/2 of surface Hf bonded to 6 O, and to N of the species; its own record has a doubt; its sort is unchecked against measurements. Its energy was slow to settle, probably as electrons drifted into a level that the hole pulls down, so every functional's value may include some or all of that transfer.", "HSE06": 0.45, "PBEsol": 0.23}]}]}